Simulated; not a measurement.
{"formula": "Ba3SrRh2O9", "space_group": "P-3m1", "property": "Bader charges", "method": {"name": "r²SCAN, with Bader's analysis of the density", "program": "our DFT code", "known_error": "In our tests on over 100 crystals, our DFT code's and VASP's mean charges of an element differed by 0.01 e in the median, and by about 0.3 e at most, in perchlorates, where our DFT code's match a calculation with all the electrons."}, "notes": ["A Bader charge is not an oxidation state: in a salt it's usually smaller, and in an alloy it also counts how the atoms share the space.", "Our own script averages the atoms' charges, and gives any maximum of the density on a bond between two like atoms of a non-metal or metalloid to those atoms.", "Electrons between the atoms, as in an electride, count as an atom's unless the density has a maximum there.", "The remaining notes are on the crystal's structure and ground state.", "Without a U, r²SCAN can turn an insulating oxide or halide with moments into a metal.", "r²SCAN can give a metal moments that are too large, or that the real one lacks, and can choose the wrong order."], "caution": "The crystal's structure or ground state is in some doubt; see the notes after the results.", "values": {"mean_charges_e": {"Ba": 1.6, "Sr": 1.56, "Rh": 1.8, "O": -1.11}, "mean_basin_volumes_Å3": {"Ba": 22.8, "Sr": 14.4, "Rh": 10.1, "O": 12.9}}, "structure": {"cell": {"a": 5.856, "c": 7.378}, "sites": [["Ba", "1a", 0, 0, 0], ["Ba", "2d", "1/3", "2/3", 0.3162], ["Sr", "1b", 0, 0, 0.5], ["Rh", "2d", "1/3", "2/3", 0.8457], ["O", "3e", 0.5, 0, 0], ["O", "6i", 0.1813, 0.8187, 0.6968]], "relaxed_in": "r²SCAN", "starting_structure": "a calculated one from the Alexandria database"}, "ground_state": {"method": "r²SCAN", "program": "our DFT code", "energy_above_hull_meV_per_atom": 2, "magnetic_order": "ferromagnetic", "kind_of_order_is_decided_in_this_method": false}, "notes_on_the_results": {"notes": ["The remaining notes are on the crystal's structure and ground state.", "The magnetic order is undecided, since the lowest states are too close to rank with confidence.", "The Rh ions lie on a symmetry axis and, by a rough count from the net moment, may have their d level partly filled, and no run started from a Jahn–Teller distortion that alternates from ion to ion. So r²SCAN could have missed a gap that needs such a distortion, or an order of the orbitals or charges.", "The ground state leaves out spin–orbit coupling, which is strong on Rh, and can change or remove the moments, and with them the order and any gap."]}, "run_times": {"this_property": ["Our DFT code, r²SCAN single point with Bader charges (15 atoms, 576 k-points, spin-polarised): 38 s on 16 vCPUs (AMD EPYC)."]}}